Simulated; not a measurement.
{"molecule": "InMe(vinyl)", "what": "The cross section and rate for the ionisation of methyl(vinyl)indium by electrons, with its polarisability, in the gas", "formula": "C3H6In", "ligands": {"Me": "methyl", "vinyl": "vinyl"}, "about": "Each species is calculated as one molecule in vacuum, in its lowest form found. Molecules are chosen to fill series, and some have never been made.", "series": ["The ions of MMe(vinyl), in the gas", "The ions of InMeX, in the gas", "The ions of InMeₙ(vinyl), in the gas", "The ions of InMe₂₋ₙ(vinyl)ₙ, in the gas"], "method": {"structure": "The lowest form found of the neutral, a doublet, from starts that the learned potential OrbMol-v2 proposed. It was relaxed in ωB97X-D3(BJ), in PySCF.", "cross_section": "The binary-encounter-Bethe (BEB) model of Kim and Rudd (Phys. Rev. A 50, 3954), a formula with no fitted constant, on the binding and kinetic energies of Hartree–Fock orbitals from PySCF 2.15.1. Those are in def2-TZVP. The level with the largest share (100%) of the orbital that ωB97X-D3(BJ)'s ion lacks is moved to ωB97M-V's vertical ionisation energy, as is any that lies above that, and the others keep Hartree–Fock's energies, which are often too deep. The rates depend strongly on those levels, so they're rougher than the peak. It's the total over all the ions that a collision gives, but leaves out excitation followed by autoionisation. Orbitals of like energies are listed together. Atoms beyond Ne have that basis uncontracted, and SBKJC core potentials, after Huo and Kim (Chem. Phys. Lett. 319, 576). Ionisation from those cores is left out.", "on_G₀W₀'s_levels": "The same sum, on ωB97X-D3(BJ)'s orbitals in that basis, with their binding energies from PySCF's G₀W₀ (density-fitted, by analytic continuation), and with no level moved. Each estimates a band of the photoelectron spectrum, without spin–orbit coupling, though beyond about 20 eV a real band often breaks up into satellites. Levels that DFT puts deeper than 40 eV only keep DFT's energies, and are marked so. A level's make-up is Löwdin's, in the free atoms' orbitals. Each spin has levels of its own, which only roughly stand for the ion's multiplets.", "dipole_and_polarisability": "ωB97M-V without its VV10 term, in PySCF, with all electrons in x2c-TZVPPall and diffuse functions. The polarisability is the electronic part alone, from the dipole in small static fields."}, "checks_against_measurements": ["On 13 measured peak cross sections of main-group molecules (etchants, CO2 and halides of Si, Ga, Ge and Sn), BEB on Hartree–Fock's levels is off by a mean of 1.54 Å² (20.6%), and it misses the limits that were set beforehand (20% in values, 50% in their differences, and 85% of those with the right sign). Its mean signed error is -9.8%, and its largest is 3.71 Å². Its differences between related molecules are 38% off, and 10 of the 11 that are clearly not zero have the right sign. On those 13, BEB on G₀W₀'s levels is off by 22.7%, and misses the limits too. On 7 more (alcohols, oxides of nitrogen and C2H2), which are too few to judge, the two are off by 12.5% and 20.6%, or 16.1% and 19.5% with a rough value for SiMe4.", "The rates, and the cross sections away from the peak, aren't checked.", "On 240 measured photoelectron bands up to 20 eV, of 50 small closed-shell molecules with no metal (matched in order), G₀W₀ is off by a mean of 0.24 eV (1.6%) and at most 1.0 eV, which passes the limit of 3% that was set beforehand. On 58 measured first bands of closed shells, many with heavy atoms, G₀W₀ is off by a mean of 0.15 eV (1.3%) and at most 0.5 eV, which passes the limit of 3% that was set beforehand. Radicals' aren't checked.", "On 16 measured polarisabilities (of hydrides, halides, three metallocenes and OsO4), ωB97M-V is off by a mean of 0.31 Å³ (3.6%), which passes the limit of 6% that was set beforehand, as do its trends. It had no case like this one, so this counts as unchecked."], "vertical_ionisation_energy_eV": {"ωB97M-V": 6.95, "PBE0-D3(BJ)": 6.93, "r²SCAN-D4": 6.97, "B2GP-PLYP-D3(BJ)": 6.91, "CCSD(T)": 6.92}, "Hartree–Fock_orbitals_[binding_eV,kinetic_eV,electrons]": [[7.4, 21.6, 1, "moved to the ionisation energy"], [9.4, 30.9, 1], [10.1, 25.5, 2], [10.4, 32.5, 1], [12.3, 25.2, 1], [13.2, 24.6, 1], [14.6, 26.2, 4], [15.2, 31.9, 2], [16.8, 26.5, 2], [20.6, 34.3, 2], [24.5, 40.7, 2], [27.1, 88.8, 2], [27.5, 120.1, 8], [28.1, 72.8, 2], [96.9, 89.6, 6], [144.2, 59.7, 2], [305.1, 435.9, 6]], "BEB_cross_section_Å²": {"8 eV": 0.212, "10 eV": 0.656, "12 eV": 1.51, "15 eV": 2.9, "20 eV": 5.53, "30 eV": 9.03, "50 eV": 11.9, "70 eV": 12.4, "100 eV": 12.0, "200 eV": 9.52, "500 eV": 5.68, "1000 eV": 3.48}, "its_peak": {"eV": 70, "Å²": 12.4}, "BEB_rate_coefficient_for_Maxwellian_electrons_m³_per_s": {"kT = 2 eV": {"value": 8.8e-16, "with_the_methods'_highest_and_lowest_ionisation_energies": [8.8e-16, 9e-16]}, "kT = 3 eV": {"value": 4.7e-15, "with_the_methods'_highest_and_lowest_ionisation_energies": [4.7e-15, 4.8e-15]}, "kT = 5 eV": {"value": 2.3e-14, "with_the_methods'_highest_and_lowest_ionisation_energies": [2.3e-14, 2.3e-14]}, "kT = 10 eV": {"value": 9.8e-14, "with_the_methods'_highest_and_lowest_ionisation_energies": [9.8e-14, 9.9e-14]}}, "on_G₀W₀'s_levels": {"G₀W₀_levels_[binding_eV,kinetic_eV,electrons,make-up]": [[7.1, 24.4, 1, "40% In 5p, 26% In 5s"], [9.1, 32.3, 1, "69% C 2p"], [9.6, 33.5, 1, "70% C 2p"], [10.1, 27.5, 2, "96% C 2p"], [11.9, 25.7, 1, "48% C 2p, 34% In 5s"], [12.5, 25.8, 1, "46% C 2p, 31% In 5s"], [13.8, 27.1, 4, "58% C 2p, 37% H 1s"], [14.0, 32.1, 2, "64% C 2p, 24% H 1s"], [15.5, 26.7, 2, "67% C 2p, 24% H 1s"], [18.5, 35.4, 1, "32% H 1s, 31% C 2p"], [18.6, 35.7, 1, "32% C 2s, 31% H 1s"], [21.6, 46.2, 2, "44% C 2s, 36% H 1s"], [23.7, 109.1, 4, "84% In 4d"], [24.1, 117.5, 6, "96% In 4d"], [24.2, 59.3, 2, "50% C 2s, 24% In 4d"], [84.6, 89.9, 6, "100% In 4p", "DFT's"], [127.8, 60.5, 2, "99% In 4s", "DFT's"], [279.2, 435.5, 6, "99% C 1s", "DFT's"]], "BEB_cross_section_Å²": {"8 eV": 0.159, "10 eV": 0.616, "12 eV": 1.5, "15 eV": 3.12, "20 eV": 6.02, "30 eV": 9.97, "50 eV": 13.1, "70 eV": 13.6, "100 eV": 13.1, "200 eV": 10.4, "500 eV": 6.19, "1000 eV": 3.79}, "its_peak": {"eV": 70, "Å²": 13.6}, "BEB_rate_coefficient_for_Maxwellian_electrons_m³_per_s": {"kT = 2 eV": 8.5e-16, "kT = 3 eV": 4.8e-15, "kT = 5 eV": 2.4e-14, "kT = 10 eV": 1.1e-13}, "agreement": "Its first level, at 7.10 eV, is 2% above ωB97M-V's vertical ionisation energy. Its peak is 9% above that on Hartree–Fock's levels, and its rate at kT = 3 eV is 2% above theirs."}, "in_ωB97M-V": {"dipole_moment_D": 0.08, "mean_polarisability_Å³": 13.0}, "atoms_in_ωB97X-D3(BJ)_Å": "In 0.000 0.000 0.000; C 1.357 1.362 -1.035; H 2.196 0.788 -1.437; H 1.745 2.088 -0.315; H 0.862 1.892 -1.848; C 2.208 -0.883 1.884; C 0.919 -1.101 1.625; H 2.803 -0.175 1.308; H 2.741 -1.396 2.685; H 0.385 -1.822 2.240", "run_times": ["ωB97X-D3(BJ) relaxations of a neutral species, with its vibrations, and its single points in four functionals and with spin–orbit coupling, and its ions at that structure, its Hartree–Fock orbitals and its dipole in small fields, in PySCF (10 atoms): 949 s on 4 vCPUs (AMD EPYC).", "ωB97X-D3(BJ) single points of a neutral and its cation, with the neutral's Hartree–Fock orbitals and G0W0 levels, in PySCF (10 atoms): 73 s on 4 vCPUs (AMD EPYC)."]}